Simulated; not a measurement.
{"reaction": "SiH3(NiPr2) → SiH2(NiPr2) + H", "what": "Loss of H from (diisopropylamino)silane (DIPAS) as a radical, in the gas", "ligands": {"NiPr2": "diisopropylamido"}, "about": "Each species is calculated as one uncharged molecule in vacuum, in its lowest form found, whatever its form in a real solid, liquid or vapour. Molecules are chosen to fill series, and some have never been made.", "series": ["Loss of H from SiH3Z as a radical, in the gas"], "method": {"program": "The DFT code, in Gaussian basis sets, with all electrons and scalar relativity (X2C).", "structures": "Shapes, conformers and spins were searched with the learned potential OrbMol-v2. The lowest few of each spin were then relaxed in PBE0-D3(BJ), which also gave the harmonic vibrations. That used x2c-TZVPPall on C and H, and the energies' basis on other atoms.", "energies": "Single points on those structures, each with a search for lower electronic states, in x2c-TZVPPall (quadruple zeta from K on) with added diffuse functions, and with no counterpoise correction. Open shells are unrestricted, and so is a singlet where that lowers it. Each species has the spin that is lowest in ωB97M-V, which is the main method. ωB97M(2) is a double hybrid.", "CCSD(T)": "On restricted Hartree–Fock orbitals, in x2c-TZVPPall, plus MP2's change on going to x2c-QZVPPall with added diffuse functions. Hf to Hg instead have cc-pwCVTZ-PP and cc-pwCVQZ-PP, with core potentials. The valence is correlated, with any shells just under it, and the rest is frozen. It isn't extrapolated to a complete basis.", "thermal_terms": "An ideal gas at 1 bar, of rigid rotors with PBE0-D3(BJ)'s unscaled harmonic vibrations. The entropy of modes under about 100 cm⁻¹ is damped by Grimme's formula. Only one conformer counts, so entropies and free energies of floppy molecules are rough. All the methods share these terms, and the spin–orbit shift.", "charges_and_bond_orders": "Intrinsic charges and spin populations come from the DFT code's own form of intrinsic atomic orbitals, and bond orders are Wiberg–Mayer indices in similar orbitals.", "spin_orbit_coupling": "Only degenerate radicals' first-order lowering is counted, from their PBE0 orbitals, or for a free atom from the DFT code's built-in PBE atom."}, "check_against_measurements": "On 36 measured main-group bond enthalpies (nearly all to H, halogens or alkyls, and none of them to Ga or In), ωB97M-V is off by a mean of 10 kJ/mol (3.1%), and passes the marks that were set beforehand. Its changes between like molecules are 18% off, and 40 of the 40 clear ones have the right sign. The other methods' mean errors are PBE0-D3(BJ) 4.7% on 39, r²SCAN-D4 5.4% on 39, ωB97M(2) 3.3%, CCSD(T) 3.3% on 38. Cases that the two ωB97M functionals were probably fitted to don't count for those.", "check_of_the_search": "Of 139 random reactions that were searched again, with 2.5 times the effort and other random starts, 0 of 263 species and 2 of 32 saddles came out over 4 kJ/mol lower. The largest fall in a barrier was 41 kJ/mol (13%). The reaction enthalpies moved by a mean of 0.1 kJ/mol (0.04%). That leaves out 1 whose repeat hadn't ended.", "products_less_reactants": {"enthalpy_at_298_K_kJ_per_mol": {"ωB97M-V": 374.4, "PBE0-D3(BJ)": 350.3, "r²SCAN-D4": 350.9, "ωB97M(2)": 373.3, "CCSD(T)": 372.0}, "agreement": "The 5 values agree on its sign. They span 24 kJ/mol, or 6% of ωB97M-V's.", "its_parts_kJ_per_mol": {"ωB97M-V electronic energy": 393.4, "spin–orbit shift": 0.0, "PBE0-D3(BJ) zero-point energy": -24.4, "heating to 298 K": 5.4}, "PBE0-D3(BJ)_entropy_at_298_K_J_per_mol_K": 114, "ωB97M-V_Gibbs_energy_at_1_bar_kJ_per_mol": {"298 K": 340, "500 K": 316, "700 K": 291}, "D3(BJ)_dispersion's_part_of_PBE0's_value_kJ_per_mol": 0.4}, "the_broken_bond_in_PBE0-D3(BJ)": {"ligand": "H", "distances_Å": {"Si–H": 1.496}, "bond_order": 0.89, "relaxed_force_constant_N_per_m": 265, "ligand's_intrinsic_charge_e": -0.17, "ligand's_Bader_charge_e": -0.69, "electronic_energy_to_part_the_unrelaxed_fragments_kJ_per_mol": 369, "their_relaxation_afterwards_kJ_per_mol": {"the rest": -1, "the ligand": 0}}, "ceilings_on_the_rate": {"method": "A rough ceiling, as no path was searched: the equilibrium constant, times the rate at which the two products would rejoin if every collision of hard spheres 5 Å across did so, and at most kT/h. A barrier to rejoining, a change of spin or the need to line up makes the real rate lower, perhaps by powers of ten. It's the forward rate alone, in the high-pressure limit, so a small molecule at a reactor's pressure can be far slower, and a surface far faster. The rates aren't checked against measurements, and an error of 10 kJ/mol changes one 8-fold at 300 °C. The methods share their entropies, whose error can be tenfold too, and isn't in the spread.", "200 °C": {"log10_of_the_rate_per_s": {"ωB97M-V": -24.7, "PBE0-D3(BJ)": -22.0, "r²SCAN-D4": -22.1, "ωB97M(2)": -24.5, "CCSD(T)": -24.4}, "spread_across_methods_in_powers_of_ten": 2.7, "in_ωB97M-V": {"set_by": "the products' parting", "ΔH_kJ_per_mol": 377, "log10_of_the_prefactor_of_exp(−ΔH/RT)_per_s": 17.0}}, "300 °C": {"log10_of_the_rate_per_s": {"ωB97M-V": -17.4, "PBE0-D3(BJ)": -15.2, "r²SCAN-D4": -15.3, "ωB97M(2)": -17.3, "CCSD(T)": -17.2}, "spread_across_methods_in_powers_of_ten": 2.2, "in_ωB97M-V": {"set_by": "the products' parting", "ΔH_kJ_per_mol": 378, "log10_of_the_prefactor_of_exp(−ΔH/RT)_per_s": 17.0}}, "400 °C": {"log10_of_the_rate_per_s": {"ωB97M-V": -12.3, "PBE0-D3(BJ)": -10.4, "r²SCAN-D4": -10.5, "ωB97M(2)": -12.2, "CCSD(T)": -12.1}, "spread_across_methods_in_powers_of_ten": 1.9, "in_ωB97M-V": {"set_by": "the products' parting", "ΔH_kJ_per_mol": 379, "log10_of_the_prefactor_of_exp(−ΔH/RT)_per_s": 17.1}}}, "species": [{"species": "SiH3(NiPr2)", "name": "(diisopropylamino)silane (DIPAS)", "formula": "C6H17NSi", "spin": "singlet", "starts_relaxed": {"by the learned potential": 32, "by DFT, until clearly higher": 2}, "in_PBE0-D3(BJ)": {"bonds_to_the_centre": [{"ligand": "H", "count": 2, "distances_Å": {"Si–H": 1.496}, "bond_order": 0.89, "relaxed_force_constant_N_per_m": 265, "ligand's_intrinsic_charge_e": -0.17}, {"ligand": "H", "count": 1, "distances_Å": {"Si–H": 1.486}, "bond_order": 0.94, "relaxed_force_constant_N_per_m": 278, "ligand's_intrinsic_charge_e": -0.14}, {"ligand": "NiPr2", "count": 1, "distances_Å": {"Si–N": 1.716}, "bond_order": 0.9, "relaxed_force_constant_N_per_m": 426, "ligand's_intrinsic_charge_e": -0.32}], "angles_degrees": {"H–Si–H": [107, 110], "H–Si–N": [108, 110, 115]}, "centre's_charge_e": {"intrinsic": 0.76, "Bader": 2.83}, "dipole_moment_D": 1.33, "highest_filled_level_eV": -6.21, "orbital_gap_eV": 5.99, "zero_point_energy_kJ_per_mol": 578.1, "entropy_at_298_K_J_per_mol_K": 434, "strongest_harmonic_infrared_bands_[cm⁻¹,km/mol]": [[972, 317], [1230, 185], [2152, 162], [2212, 210], [3123, 121]], "atoms_Å": "Si 0.000 0.000 0.000; H -0.623 -0.753 -1.132; H -0.456 1.410 -0.116; H -0.522 -0.604 1.254; C 2.022 -2.450 0.232; C 2.494 -1.065 0.655; C 2.511 -0.926 2.171; N 1.716 0.002 0.026; C 2.427 0.915 -0.865; C 3.494 1.716 -0.129; C 2.999 0.220 -2.096; H 0.997 -2.633 0.566; H 2.048 -2.557 -0.853; H 2.651 -3.228 0.672; H 3.524 -0.954 0.304; H 1.504 -1.030 2.580; H 2.892 0.053 2.463; H 3.140 -1.694 2.628; H 1.678 1.633 -1.218; H 4.287 1.069 0.253; H 3.057 2.252 0.714; H 3.959 2.442 -0.800; H 2.214 -0.308 -2.641; H 3.460 0.944 -2.771; H 3.768 -0.507 -1.821"}}, {"species": "SiH2(NiPr2)", "name": "(diisopropylamido)dihydridosilicon", "formula": "C6H16NSi", "spin": "doublet", "⟨S²⟩_in_ωB97M-V": 0.753, "starts_relaxed": {"by the learned potential": 32, "by DFT, until clearly higher": 3}, "in_PBE0-D3(BJ)": {"bonds_to_the_centre": [{"ligand": "H", "count": 2, "distances_Å": {"Si–H": 1.495}, "bond_order": 0.95, "relaxed_force_constant_N_per_m": 263, "ligand's_intrinsic_charge_e": -0.12}, {"ligand": "NiPr2", "count": 1, "distances_Å": {"Si–N": 1.724}, "bond_order": 1.06, "relaxed_force_constant_N_per_m": 411, "ligand's_intrinsic_charge_e": -0.23}], "angles_degrees": {"H–Si–H": [110], "H–Si–N": [107, 109]}, "centre's_charge_e": {"intrinsic": 0.48, "Bader": 2.05}, "centre's_intrinsic_spin_population": 0.74, "dipole_moment_D": 1.91, "highest_filled_level_eV": -4.97, "orbital_gap_eV": 3.31, "zero_point_energy_kJ_per_mol": 553.7, "entropy_at_298_K_J_per_mol_K": 434, "strongest_harmonic_infrared_bands_[cm⁻¹,km/mol]": [[1225, 141], [2124, 96], [2159, 159], [3047, 59], [3128, 95]], "atoms_Å": "Si 0.000 0.000 0.000; H -1.185 0.910 -0.042; H 1.139 0.683 0.688; C -2.650 -1.119 1.931; C -1.745 -1.946 1.027; C -2.362 -2.133 -0.353; N -0.400 -1.377 0.957; C 0.693 -2.172 1.512; C 0.534 -2.380 3.012; C 0.894 -3.492 0.777; H -2.216 -1.021 2.927; H -2.785 -0.115 1.522; H -3.634 -1.584 2.025; H -1.647 -2.938 1.476; H -3.343 -2.608 -0.275; H -1.724 -2.753 -0.983; H -2.500 -1.170 -0.851; H 1.600 -1.576 1.364; H -0.352 -2.977 3.242; H 0.443 -1.422 3.525; H 1.399 -2.910 3.416; H 0.031 -4.151 0.890; H 1.052 -3.316 -0.288; H 1.764 -4.021 1.172"}}, {"species": "H", "name": "hydrogen atom", "formula": "H", "smiles": "[H]", "spin": "doublet", "⟨S²⟩_in_ωB97M-V": 0.75}], "run_times": ["search over shapes, conformers and spins, with the learned potential OrbMol-v2, 2 runs (24 to 25 atoms): 64 to 113 s each on 4 vCPUs (AMD EPYC).", "PBE0-D3(BJ) relaxations and vibrations, in the DFT code, 2 runs (24 to 25 atoms): 75 to 129 s each on 8 vCPUs (AMD EPYC).", "single points in four functionals, with PBE0's charges and bond orders, in the DFT code, 2 runs (24 to 25 atoms): 72 to 120 s each on 8 vCPUs (AMD EPYC).", "PBE0-D3(BJ) relaxations and vibrations, in the DFT code (1 atoms): 4 s on 4 vCPUs (Intel Xeon).", "single points in four functionals, with PBE0's charges and bond orders, in the DFT code (1 atoms): 7 s on 4 vCPUs (Intel Xeon).", "CCSD(T) in a triple-zeta basis, and MP2 in a quadruple-zeta one, in the DFT code (25 atoms): 213 s on 32 vCPUs (AMD EPYC).", "CCSD(T) in a triple-zeta basis, and MP2 in a quadruple-zeta one, in the DFT code (24 atoms): 46 s on one H100.", "CCSD(T) in a triple-zeta basis, and MP2 in a quadruple-zeta one, in the DFT code (1 atoms): 2 s on 4 vCPUs (AMD EPYC).", "PBE0-D3(BJ) single points of the two unrelaxed fragments, in the DFT code (24 atoms): 4 s on 8 vCPUs (AMD EPYC)."]}